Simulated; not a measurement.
{"formula": "Sr2Bi2O5", "space_group": "Pnma", "property": "barrier to an ion's migration", "of": {"ion": "Sr", "charge": 2, "mechanism": "vacancy", "path": "the easiest that leads in all three directions"}, "method": {"name": "r²SCAN in a supercell, on paths from nudged elastic bands in the learned potential PET-MAD", "program": "The DFT code, with UPET 0.3.1 and ASE 3.30 for the paths", "known_error": "For doubly charged ions in crystals without moments we have compared only four barriers with measurements, which plain r²SCAN missed by 0.1 to 0.3 eV, three of them too low; the highest of those barriers is about 2.7 eV."}, "notes": ["The barrier is the least energy, above the lowest form of one isolated vacancy, at which the hops that were found join into one network in three directions. The energy to make the vacancy, its binding to other defects, and zero-point motion are left out.", "The supercell has 72 atoms and repeats every 9.9 Å, with the crystal's lattice held. The vacancy is made by removing Sr²⁺, against a uniform background charge, so no polaron goes with it.", "The potential's own values and the size corrections come from structures that the learned potential PET-MAD relaxed and DFT didn't. The potential was trained on r²SCAN, and has no notion of charge.", "Each energy has its own size correction, for the strain between the defect and its periodic copies, which the potential finds in a cell of 288 atoms. By a sum over point charges, the charge's interaction with its copies makes the barrier too high by about 0.6 eV divided by the static permittivity, which wasn't calculated.", "An element's sites are numbered in the order in which the structure lists them.", "Fixed settings of the search for hops, unless a run says otherwise: BFGS relaxes the defect's forms to 0.015 eV/Å or for 150 steps, whichever comes first. A band starts with 5 to 9 images between its ends, and has springs of 1 eV/Å² and the improved tangent. FIRE moves it to 0.3 eV/Å or for 25 steps, and then, with its top image climbing and looser limits for the others, to 0.04 eV/Å or for 80 steps. A band that passes a resting place is split there. A top image that hasn't settled is then moved on its own, by BFGS. A hop is given up if its ends relax to other places, if over 0.12 eV/Å is left on its top image, or if an atom jumps over 2.2 Å between images. In a larger cell BFGS relaxes each form and saddle to 0.01 eV/Å or for 110 steps, with a saddle kept from moving along its band. Any band still running 120 minutes into the search is stopped, and so is any relaxation at 180 minutes.", "Fixed settings of DFT's correction of a hop: it takes up to 10 quasi-Newton steps, which start from the potential's force constants and move no atom over 0.2 Å. They end once the next is predicted to change the energy by under 0.02 eV, or 0.06 after the last that is allowed, and that change is added. A saddle whose first forces reach 0.15 eV/Å (rms) is also tested by a step off it.", "The values leave out spin–orbit coupling."], "caution": "Some of these results are doubtful; see the notes after them.", "values": {"barrier_in_all_three_directions_eV": 5.4, "hops_calculated_in_DFT": [{"between": "Sr2 and Sr1", "length_Å": 6.29, "saddle_above_the_lowest_form_eV": 5.4}], "energy_above_the_lowest_form_eV": {"Sr2": 0.0, "Sr1": 0.08}, "neighbours_of_the_moving_ion": {"at_the_limiting_saddle": "3 O at 2.31 to 2.52 Å, 2 more O at 2.83 to 3.00 Å and 4 Bi at 3.12 to 3.23 Å", "nearest_other_atom_there": "O at 4.18 Å", "nearest_O_when_it_is_on_its_lattice_site": "6 at 2.51 to 2.57 Å"}, "size_correction_in_the_barrier_eV": 0.47, "by_the_learned_potential_alone": {"barrier_in_all_three_directions_eV": 5.15, "energies_along_the_limiting_hop_without_size_correction_eV": [0.0, 0.34, 1.06, 2.47, 4.15, 4.68, 4.38, 2.93, 1.2, 0.32, 0.0], "limiting_hop_bows_by_Å": 0.4}}, "structure": {"cell": {"a": 14.385, "b": 6.185, "c": 7.671}, "sites": [["Sr", "4c", 0.0533, 0.25, 0.1233], ["Sr", "4c", 0.0661, 0.25, 0.6267], ["Bi", "4c", 0.3089, 0.25, 0.369], ["Bi", "4c", 0.3161, 0.25, 0.8836], ["O", "4c", 0.258, 0.25, 0.6282], ["O", "8d", 0.0864, 0.5102, 0.3674], ["O", "8d", 0.0929, 0.511, 0.882]], "relaxed_in": "r²SCAN", "starting_structure": "a calculated one from the Materials Project"}, "ground_state": {"method": "r²SCAN", "program": "dft", "energy_above_hull_meV_per_atom": 0, "magnetic_order": "none"}, "notes_on_the_results": {"notes": ["As the potential relaxes it, without DFT, the vacancy is lowest at Sr2. It is 0.06 eV higher at Sr1.", "The path also needs 2 other kinds of hop, with lower saddles, which this calculation left to the potential. The search tries no hop longer than 6.3 Å, and the 5.40 eV hop is nearly that long, so it may have missed a lower path.", "On the potential's vacancy and saddle, r²SCAN found forces of 0.11 eV/Å (rms). Relaxing them in r²SCAN moved atoms by up to 0.13 Å. That took 1 step for the vacancy and 1 step for the saddle.", "The easiest path, which crosses the crystal along c, takes 1.41 eV, by a calculation that rests partly on structures which only the potential relaxed.", "The potential's own barrier is rough, as any over 3 eV is, since a potential learns few cells that are so squeezed.", "In the supercell the potential has 1.26 eV for the saddle that limits its own easiest path, and on the same structures, with no atom moved, a second potential, PET-OMat, has 1.13 eV.", "The search follows a limited number of forms and hops, and can miss a lower path. Of 8 candidate hops, 7 were followed to a saddle.", "The remaining notes are on the crystal's structure and ground state.", "Learned potentials relaxed some other structures of this formula and put them higher, and DFT didn't calculate them, so one may still be lower.", "Without spin–orbit coupling, a wide gap in r²SCAN of an oxide of Bi is typically within about 10% of the measured edge of absorption."]}, "run_times": {"this_property": ["The learned potential PET-MAD, relaxations and nudged elastic bands for a vacancy's hops (71 atoms, at least 7 paths, minima and saddles relaxed again with 287 atoms): 4.8 min on 16 vCPUs (AMD EPYC).", "The learned potential PET-MAD, finite-difference Hessian to precondition DFT's steps, 3 runs (71 atoms): 50 to 72 s each on 4 vCPUs (AMD EPYC), summing to 3.2 min.", "r²SCAN single point, 6 runs (71 atoms, 1 k-point, charged cell): 30 to 35 s each on 4 vCPUs (AMD EPYC), summing to 3.3 min.", "Together these used 1.7 vCPU-hours."]}}